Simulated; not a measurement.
{"formula": "TlIn2NpI6", "space_group": "R3", "property": "magnetic ground state among collinear orders", "method": {"name": "r²SCAN+U (U = 1 eV on Np)", "program": "dft", "known_error": "Our tests don't give its error for the magnetic order of a compound of Np or Pu, and it can choose the wrong order, or give one to a crystal that really has none."}, "notes": ["The moments are spins alone, and a site's is that within a sphere whose radius is about 0.4 of its atom's shortest bond.", "The values with spin–orbit coupling rest on a further run, with no atom moved and the spins started along c. All the others leave it out. A small change in an actinide's spin doesn't show that the coupling matters little.", "The moments on neptunium are the spins alone, without the orbital moment, which opposes the spin and is usually as large or larger. The real moments on neptunium, and their order, may be quite different, or they may vanish."], "caution": "Some of these results are doubtful; see the notes after them.", "structure": {"cell": {"a": 8.63, "c": 22.371}, "sites": [["Tl", "3a", 0, 0, 0], ["In", "3a", 0, 0, 0.1956], ["In", "3a", 0, 0, 0.7069], ["Np", "3a", 0, 0, 0.5096], ["I", "9b", -0.0004, 0.7159, 0.5989], ["I", "9b", 0.0561, 0.3438, 0.0999]], "relaxed_in": "r²SCAN+U (U = 1 eV on Np)", "starting_structure": "a calculated one from the Alexandria database"}, "values": {"magnetic_order": "ferromagnetic", "kind_of_order_is_decided_in_this_method": false, "net_moment_μB_per_formula_unit": 4.0, "magnetisation_T": 0.097, "site_moments_μB": {"Np": 3.87}, "with_spin_orbit": {"sizes_of_spin_moments_μB": {"Np": 3.74}, "net_spin_moment_μB_per_formula_unit": 3.89}, "without_it_on_the_same_k_points": {"sizes_of_spin_moments_μB": {"Np": 3.87}, "net_spin_moment_μB_per_formula_unit": 4.0}, "list_of_orders": [{"order": "spins opposed in 2/3 of the Np–Np pairs at 8.63 Å and 1/3 at 8.97 Å", "energy_meV_per_magnetic_atom": 0.0}, {"order": "parallel spins", "energy_meV_per_magnetic_atom": 0}, {"order": "spins opposed in none of the Np–Np pairs at 8.63 Å and all at 8.97 Å", "energy_meV_per_magnetic_atom": 0.0}, {"order": "spins opposed in 2/3 of the Np–Np pairs at 8.63 Å and 2/3 at 8.97 Å", "energy_meV_per_magnetic_atom": 0.1}]}, "ground_state": {"method": "r²SCAN+U", "program": "dft", "energy_above_hull_meV_per_atom": 31}, "notes_on_the_results": {"notes": ["By their coarse meshes of k-points, the list's energies can be several meV off.", "The magnetic order is undecided, since the lowest states are too close to rank with confidence. One of them has opposed spins and no net moment, and the values are for another. The spins lie 8.6 Å or more apart and hardly couple, so they would be paramagnetic at all but the lowest temperatures.", "This is the lowest state found from four collinear starts. The list's distances and energies, per Np, are from rougher runs with fewer k-points, on the structure relaxed from parallel spins. With the full k-points, and relaxed only where that promised a gain, the best other state lies 0.1 meV per Np higher.", "The electrons with a U may settle in several states, and this is the lowest that a search found in this cell."]}}